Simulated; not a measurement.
{"formula": "MgRh", "space_group": "C2/m", "property": "orbital make-up of the electronic states", "method": {"name": "r²SCAN, with Löwdin's projections of the states", "program": "our DFT code", "known_error": "In our tests on 61 crystals, our DFT code and VASP agreed within 0.05 eV on a centre and 1 point on a share nine times in ten, but another choice of orbitals often changes a share by 10 to 60% of itself, and typically moves a centre by 0.1 eV, or by 0.3 for an early metal's d and 0.7 for a metal's p."}, "notes": ["Our DFT code projects the states on free atoms' orbitals, made orthogonal by Löwdin's method, and our own script averages over energy, so counts and shares are approximate.", "A shell's centre is the mean energy of the middle 80% of its filled states, over all its element's atoms, and its marks are the means around their 10% and 90% points. Its count includes its share of the bonds, so a formally empty shell has one too.", "Energies are from the Fermi level, and states are counted down to −12 eV. A shell may have gaps between its marks, so its centre is a mean and needn't be a level. Weight in a distant band can pull a mark far out, and the centre too.", "Densities of states are of both spins, and are converged to about 5%, except beside narrow peaks and in dips. Those at the Fermi level are averaged over about 0.1 eV, so beside a steep edge they take in its tail.", "The rest of the states lies in shells that aren't named, such as most elements' outer s, or in no orbital, as between the atoms. Most metals' empty p shells aren't projected on, so their neighbours' counts and shares take in part of that weight."], "values": {"filled_shells": {"Rh 4d": {"electrons_per_atom": 8.7, "centre_eV": -2.41, "lower_mark_eV": -4.1, "upper_mark_eV": -1.0}}, "states_at_the_fermi_level_per_eV_per_atom": 0.34, "mean_states_per_eV_per_atom_in_ranges_from_the_fermi_level": {"−1.5 to 0 eV": 0.9, "−0.3 to 0 eV": 0.26, "0 to 0.3 eV": 0.72, "0 to 1.5 eV": 0.45}, "shares_at_the_fermi_level_percent": {"Rh 4d": 62, "the rest": 38}, "states_at_the_fermi_level_per_eV_per_atom_of_its_element": {"Rh 4d": 0.42}}, "structure": {"cell": {"a": 9.828, "b": 2.906, "c": 4.573, "beta": 111.07}, "sites": [["Mg", "4i", 0.1097, 0, 0.3072], ["Rh", "4i", 0.3602, 0, 0.1835]], "relaxed_in": "r²SCAN", "starting_structure": "a calculated one from the Alexandria database"}, "ground_state": {"method": "r²SCAN", "program": "our DFT code", "energy_above_hull_meV_per_atom": 52, "magnetic_order": "none"}, "notes_on_the_results": {"notes": ["Within 1.5 eV of the Fermi level the density of states, per eV and atom and averaged over about 0.1 eV, is highest (1.80) at −1.30 eV. Within 1.5 eV of the Fermi level it is lowest (0.24) at −0.20 eV.", "The remaining notes are on the crystal's structure and ground state.", "The crystal lies 52 meV per atom above another structure of this formula, a measured one (COD 1539836) in space group Pm-3m."]}, "run_times": {"this_property": ["Our DFT code, r²SCAN single point with density of states (4 atoms, 1,352 k-points, 8,640-point k-mesh for the density of states): 42 s on 16 vCPUs (Intel Xeon)."]}}